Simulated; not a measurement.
{"formula": "Sr2Zn5Al3", "space_group": "P-4m2", "property": "Bader charges", "method": {"name": "r²SCAN, with Bader's analysis of the density", "program": "our DFT code", "known_error": "In our tests on over 100 crystals, our DFT code's and VASP's mean charges of an element differed by 0.01 e in the median, and by about 0.3 e at most, in perchlorates, where our DFT code's match a calculation with all the electrons."}, "notes": ["Sites are numbered by element in the order of the structure's list, and are given only where an element's atoms differ by 0.05 e or more.", "A Bader charge is not an oxidation state: in a salt it's usually smaller, and in an alloy it also counts how the atoms share the space.", "Our own script averages the atoms' charges, and gives any maximum of the density on a bond between two like atoms of a non-metal or metalloid to those atoms.", "Electrons between the atoms, as in an electride, count as an atom's unless the density has a maximum there."], "structure": {"cell": {"a": 4.395, "c": 10.728}, "sites": [["Sr", "2g", 0, 0.5, 0.2428], ["Zn", "1a", 0, 0, 0], ["Zn", "1b", 0.5, 0.5, 0], ["Zn", "1c", 0.5, 0.5, 0.5], ["Zn", "2g", 0, 0.5, 0.8787], ["Al", "1d", 0, 0, 0.5], ["Al", "2g", 0, 0.5, 0.6387]], "relaxed_in": "r²SCAN", "starting_structure": "a calculated one from the Alexandria database"}, "values": {"mean_charges_e": {"Sr": 1.34, "Zn": -0.51, "Al": -0.05}, "charges_of_unlike_sites_e": {"Zn1": -0.25, "Zn2": -0.25, "Zn3": -0.75, "Zn4": -0.65}, "mean_basin_volumes_Å3": {"Sr": 19.4, "Zn": 21.2, "Al": 20.9}}, "ground_state": {"method": "r²SCAN", "program": "our DFT code", "energy_above_hull_meV_per_atom": 61, "magnetic_order": "none"}, "run_times": {"this_property": ["Our DFT code, r²SCAN single point with Bader charges (10 atoms, 432 k-points): 30 s on 4 vCPUs (AMD EPYC)."]}}